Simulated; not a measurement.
{"formula": "Tl2MnSnF6", "space_group": "R-3", "property": "magnetic ordering temperature, exchange couplings and magnons", "method": {"name": "r²SCAN+U (U = 1.7 eV on Mn) fit to collinear orders' energies, with a classical Monte Carlo", "program": "The DFT code and UppASD 6.0.2", "known_error": "On oxides and fluorides with a U it was mostly too low, and came within a quarter of the measured ordering temperature for 7 of 9 in our first test but only 1 of 11 in a second, where it gave 0.1 to 2 times the measured one, and it was far too high for a ferromagnetic iodide."}, "notes": ["The couplings are from the energies of collinear orders, with the relaxed crystal held. 12 runs were made, in cells of up to 40 atoms. The k-meshes have 12 to 32 points.", "The Curie–Weiss temperature is much rougher than an ordering temperature, and can have the wrong sign where couplings compete.", "A coupling's neighbours are the number of such pairs that an atom of its first site has, on average.", "With the same couplings, quantum spins S would have mean-field and Curie–Weiss temperatures (S + 1)/S times as large as these classical ones.", "With a U the couplings and magnons may still be too strong. Classical spins order too low, which can hide that in the temperature.", "The values leave out spin–orbit coupling.", "The remaining notes are on the crystal's structure and ground state.", "In our tests on five chlorides and bromides, the gap in r²SCAN with a U was up to 1.5 eV too narrow. We have tested no fluoride, whose gap may be several eV too narrow.", "With spin–orbit coupling a gap in r²SCAN+U is usually too narrow, so it needn't be nearer the real one than the gap without.", "r²SCAN+U can choose the wrong magnetic order, or give one to a crystal that really has none."], "caution": "Some of these results are doubtful; see the notes after them.", "structure": {"cell": {"a": 6.375, "c": 14.838}, "sites": [["Tl", "6c", 0, 0, 0.2428], ["Mn", "3a", 0, 0, 0], ["Sn", "3b", 0, 0, 0.5], ["F", "18f", 0.0313, 0.4606, 0.7515]], "relaxed_in": "r²SCAN+U (U = 1.7 eV on Mn)", "starting_structure": "a calculated one from the Alexandria database"}, "values": {"neel_temperature_K": 4.7, "mean_field_temperature_K": 6.2, "curie_weiss_temperature_K": -8.2, "model_keeps_the_order": true, "magnon_bandwidth_meV": 0.74, "mean_spins_with_what_they_induce_μB": {"Mn": 5.0}, "chief_couplings": [{"pair": "Mn–Mn", "distance_Å": 6.17, "neighbours": 6, "spins": "33% opposed", "J_meV": -0.03}, {"pair": "Mn–Mn", "distance_Å": 6.38, "neighbours": 6, "spins": "67% opposed", "J_meV": -0.08}, {"pair": "Mn–Mn", "distance_Å": 8.87, "neighbours": 6, "spins": "opposed", "J_meV": -0.25}]}, "ground_state": {"method": "r²SCAN+U", "program": "dft", "energy_above_hull_meV_per_atom": 80, "magnetic_order": "antiferromagnetic"}, "notes_on_the_results": {"notes": ["They are fitted to E = −Σ J e·e over pairs of unit vectors, so a positive J favours parallel spins. There are 3 couplings, out to 8.9 Å, which take in those of longer bonds. The fit misses the energies by 0.02 meV per spin, where those energies span 1.9 meV per spin.", "All of one atom's couplings add up to: Mn +1.61 meV. In such a sum each counts as positive where it favours this order. In the model, parallel spins lie 1.9 meV per spin above this order, with the structure held.", "In the model this order is stable against every small turn, so no spiral, canting or other order lies lower.", "The order's stiffness depends on distant couplings, which stand in for all longer ones, so the Monte Carlo's figure is rough.", "The magnons are from linear spin-wave theory without anisotropy, and long waves travel at 0.59 km/s. But the long waves depend too much on distant couplings for that to be given as a value."]}, "run_times": {"this_property": ["r²SCAN+U single point, 10 runs (spin-polarised): from 9 s (20 atoms, 24 k-points) to 40 s (40 atoms, 12 k-points) on 16 vCPUs (Intel Xeon), summing to 3.2 min.", "r²SCAN+U single point, 2 runs (20 atoms, 32 k-points, spin-polarised): 18 to 26 s each on 4 vCPUs (Intel Xeon).", "UppASD, classical Heisenberg Monte Carlo temperature scan with the model's ground state and spin waves (2 spins and 18 couplings per cell, supercells of some thousands of spins): 19 s on 16 vCPUs (AMD EPYC).", "Together these used 60 vCPU-minutes."]}}